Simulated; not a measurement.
{"formula": "C16H11Cl2NOS", "space_group": "P-1", "property": "relaxed structure and formation energy", "method": {"name": "r²SCAN+rVV10", "program": "dft", "known_error": "On molecular and organic crystals with hydrogen in our tests, none with a Hubbard U, it put 14 formation energies 0.1 eV per atom below their measured enthalpies, and made volumes 5% too small, on average. Its competing phases and elements may have used any of our builds. Put on one zero, their energies agreed within 0.13 meV per atom in nine of ten, but about one magnetic run in fifty ended in another state."}, "notes": ["The hull is built from a list of measured and predicted phases of these elements, in the same method. Most of those were relaxed by a learned potential and then loosely by DFT, which in a few left the potential's cell as it was.", "The formation energy leaves out zero-point energy, which matters with so much hydrogen, and in our tests those of compounds rich in N–H bonds lay 0.06 to 0.19 eV per atom below their measured enthalpies.", "The cohesive energy is relative to free atoms, and not to free molecules.", "An organic compound can lie far above the hull and still keep, since its bonds change only over high barriers.", "The groups are judged by their atoms' distances, and leave out bonds to metals.", "A label such as C1 counts that element's sites, in the structure's order.", "The formation energy is relative to graphite, H₂ molecules, O₂ molecules, N₂ molecules, orthorhombic S₈ and Cl₂ molecules.", "Our list of phases has no other structure of this formula, so none was compared.", "In a crystal of molecules, the gap in r²SCAN+rVV10 was typically 35 to 45% narrower than by G₀W₀ in our tests."], "values": {"formation_energy_eV_per_atom": -0.063, "energy_above_hull_meV_per_atom": 261, "cohesive_energy_eV_per_atom": 5.14, "band_gap_eV": 2.84, "gap_is_direct": false, "least_direct_gap_eV": 2.86, "density_g_per_cm3": 1.6, "volume_Å3_per_atom": 10.91, "magnetic_order": "none", "covalent_groups_of_non_metals_per_formula_unit": {"C16H11Cl2NOS": 1}, "dimensions_of_bonding": 0, "is_polar": false, "nearest_neighbours_Å": {"H–N": 1.03, "C–H": 1.08, "C–O": 1.24, "C–C": 1.34, "C–Cl": 1.73, "C–S": 1.75}, "neighbours": {"C1, C2, C4, C6, C8, C12 and C13": "1 H at 1.08 Å and 2 C at 1.39 to 1.40 Å (C–C–C 118 to 122°)", "C3": "2 C at 1.40 Å and 1 N at 1.41 Å", "C5": "1 O at 1.24 Å, 1 N at 1.36 Å and 1 C at 1.48 Å", "C7 and C14": "2 C at 1.39 to 1.40 Å (121 to 122° apart) and 1 Cl at 1.73 to 1.74 Å", "C9": "2 C at 1.39 and 1.40 Å (120° apart) and 1 S at 1.77 Å", "C10": "2 H at 1.09 and 1.10 Å (106° apart) and 2 C at 1.50 and 1.51 Å (C–C–C 116°)", "C11 and C15": "3 C at 1.34 to 1.51 Å", "C16": "1 H at 1.09 Å, 1 C at 1.34 Å and 1 S at 1.75 Å (C–C–S 129°)", "H1": "1 N at 1.03 Å, facing 1 O at 1.81 Å (N–H···O 177°)", "H2, H3, H4, H5, H6, H7, H8, H9, H10 and H11": "1 C at 1.08 to 1.10 Å", "O": "1 C at 1.24 Å", "N": "1 H at 1.03 Å and 2 C at 1.36 and 1.41 Å (C–N–C 132°)", "S": "2 C at 1.75 and 1.77 Å (103° apart)", "Cl1 and Cl2": "1 C at 1.73 to 1.74 Å"}, "lowest_mixture_of_other_formulas": [{"formula": "C", "share_of_atoms": 0.469}, {"formula": "NH4Cl", "space_group": "P-43m", "share_of_atoms": 0.188, "formation_energy_eV_per_atom": -0.706, "structure_is_from": "the Materials Project"}, {"formula": "CH4", "space_group": "I-43m", "share_of_atoms": 0.156, "formation_energy_eV_per_atom": -0.258, "structure_is_from": "the Materials Project"}, {"formula": "(H3O)Cl", "space_group": "R3m", "share_of_atoms": 0.156, "formation_energy_eV_per_atom": -0.969, "structure_is_from": "the Materials Project"}, {"formula": "S", "share_of_atoms": 0.031}], "energy_above_that_mixture_meV_per_atom": 261}, "structure": {"cell": {"a": 7.854, "b": 9.338, "c": 9.854, "alpha": 89.89, "beta": 76.86, "gamma": 83.05}, "sites": [["C", "2i", -0.0026, 0.1359, 0.1326], ["C", "2i", 0.0032, 1.0007, 0.8126], ["C", "2i", 0.1541, 0.7922, 0.9002], ["C", "2i", 0.1551, 0.0685, 0.7902], ["C", "2i", 0.2, 0.5888, 0.0619], ["C", "2i", 0.2564, 0.4335, 0.6021], ["C", "2i", 0.2825, 0.311, 0.5166], ["C", "2i", 0.307, 0.9968, 0.8205], ["C", "2i", 0.3083, 0.8581, 0.8733], ["C", "2i", 0.3143, 0.5986, 0.2776], ["C", "2i", 0.3322, 0.6439, 0.1279], ["C", "2i", 0.3889, 0.4593, 0.6676], ["C", "2i", 0.4346, 0.2141, 0.4987], ["C", "2i", 0.4384, 0.7585, 0.4303], ["C", "2i", 0.4553, 0.6348, 0.3467], ["C", "2i", 0.4698, 0.708, 0.0597], ["H", "2i", 0.0434, 0.6027, 0.9299], ["H", "2i", 0.1162, 0.9453, 0.2113], ["H", "2i", 0.1161, 0.1884, 0.1135], ["H", "2i", 0.1561, 0.176, 0.7487], ["H", "2i", 0.1359, 0.5074, 0.616], ["H", "2i", 0.1847, 0.6452, 0.3383], ["H", "2i", 0.3123, 0.4819, 0.278], ["H", "2i", 0.3731, 0.5564, 0.7317], ["H", "2i", 0.4281, 0.0462, 0.8014], ["H", "2i", 0.4526, 0.1181, 0.4335], ["H", "2i", 0.426, 0.2767, 0.8876], ["O", "2i", 0.1409, 0.4762, 0.1071], ["N", "2i", 0.1432, 0.653, 0.9537], ["S", "2i", 0.4861, 0.2328, 0.1114], ["Cl", "2i", 0.1209, 0.2738, 0.4324], ["Cl", "2i", 0.2546, 0.8866, 0.4481]], "relaxed_in": "r²SCAN+rVV10", "before_relaxation": {"source": "a measured one from the Crystallography Open Database", "space_group": "P-1", "cell": {"a": 7.879, "b": 9.667, "c": 9.979, "alpha": 89.05, "beta": 78.16, "gamma": 83.65}, "sites": [["C", "2i", 0.0008, 0.1416, 0.1284], ["C", "2i", 0.0007, 0.9908, 0.8159], ["C", "2i", 0.1504, 0.7886, 0.901], ["C", "2i", 0.1527, 0.0532, 0.7898], ["C", "2i", 0.2027, 0.5886, 0.0576], ["C", "2i", 0.26, 0.4274, 0.604], ["C", "2i", 0.2812, 0.3116, 0.5212], ["C", "2i", 0.3029, 0.9845, 0.8175], ["C", "2i", 0.3048, 0.8501, 0.8712], ["C", "2i", 0.3116, 0.6068, 0.2738], ["C", "2i", 0.3327, 0.6462, 0.1243], ["C", "2i", 0.3933, 0.4507, 0.6693], ["C", "2i", 0.4288, 0.2182, 0.5059], ["C", "2i", 0.4427, 0.7573, 0.4244], ["C", "2i", 0.4551, 0.6404, 0.3429], ["C", "2i", 0.4655, 0.7106, 0.0579], ["H", "2i", 0.0845, 0.601, 0.9121], ["H", "2i", 0.101, 0.9626, 0.2038], ["H", "2i", 0.1037, 0.1836, 0.1106], ["H", "2i", 0.1534, 0.1424, 0.7533], ["H", "2i", 0.1583, 0.4886, 0.6158], ["H", "2i", 0.2022, 0.654, 0.3233], ["H", "2i", 0.3032, 0.5076, 0.2814], ["H", "2i", 0.3808, 0.5302, 0.7232], ["H", "2i", 0.4049, 0.0277, 0.8004], ["H", "2i", 0.4419, 0.1402, 0.4499], ["H", "2i", 0.4546, 0.2673, 0.8911], ["O", "2i", 0.1503, 0.4771, 0.1002], ["N", "2i", 0.1403, 0.6522, 0.9537], ["S", "2i", 0.4932, 0.2414, 0.1147], ["Cl", "2i", 0.1197, 0.2791, 0.4356], ["Cl", "2i", 0.2625, 0.8809, 0.4416]]}}, "measured": ["Measured at an unlisted temperature: a = 7.879 Å, b = 9.667 Å, c = 9.979 Å, α = 89.05°, β = 78.16° and γ = 83.65° (Murugavel et al., Acta Crystallographica E, 2013; COD 2237720). The relaxed volume is 5.5% smaller. In the measured cell, the relaxed fractional coordinates put every atom but H within 0.16 Å of its measured place, and every H within 0.34 Å. A measured place of H is often rough, above all where it was found with X-rays, which hardly see H and put it too near the atom that it is bonded to."], "notes_on_the_results": {"notes": ["DFT reaches this structure both by itself and after a learned potential has taken the relaxation's first steps. No distortion of lower symmetry was looked for, except any that an order of spins or orbitals brings, so the crystal may be unstable against one.", "Its volume ends 6% smaller than in the measured structure from which it began. The calculation leaves out thermal and zero-point expansion.", "The strongest bonds, judged by their lengths, form separate C₁₆H₁₁ONSCl₂ groups, and the shortest contact between those is H–O at 1.81 Å. Between atoms other than H it is O–N at 2.84 Å.", "No moments survive from a start with parallel spins.", "The band gap is indirect, from the zone-boundary point k = (0.5, 0.5, 0) to the zone-boundary point k = (0, 0.5, 0). The least direct gap lies at a point near k = (0.18, 0.39, 0.07). Here k is in the reciprocal axes of the conventional cell."]}, "run_times": {"relaxation_and_ground_state": ["The learned potential PET-MAD, first guess at the structure, which DFT may not use (64 atoms): 32 s on 4 vCPUs (Intel Xeon).", "r²SCAN+rVV10 single point, 2 runs (64 atoms, spin-polarised): 16 s (18 k-points) and 58 s (12 k-points) on 16 vCPUs.", "r²SCAN+rVV10 relaxation, 5 runs (64 atoms): from 12 s (18 k-points, 2 steps) to 51 s (12 k-points, 13 steps) on 16 vCPUs, summing to 2.6 min.", "r²SCAN+rVV10 single point with band energies, 2 runs (64 atoms, 18 k-points): 26 s (bands at 83 k-points) and 37 s (bands at 95 k-points) on 16 vCPUs.", "Together these used 80 vCPU-minutes."]}}